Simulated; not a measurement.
{"formula": "SrCa4Co2N4", "space_group": "P4/ncc", "property": "electric field gradients and quadrupole couplings", "method": {"name": "r²SCAN", "program": "dft", "known_error": "In our tests on 74 crystals, none a known magnet or with a U, 83 quadrupole couplings lay typically 10% from the measured ones, but small ones can be far off, and in four salts with nearly degenerate d orbitals Fe's Mössbauer splittings were mostly 1.6 to 3 times too large."}, "notes": ["The gradients are for atoms at rest. Vzz is the tensor's principal value of largest size. A coupling is the size of eQVzz/h, for the isotope's tabulated quadrupole moment Q (Stone, IAEA, INDC(NDS)-0833, 2021).", "The gradients are those of the magnetic state, whose order, uneven filling of the orbitals or slight distortion can give a site a gradient or an asymmetry that the structure's symmetry forbids. Where it makes a site's atoms differ, the largest is given. An NQR line leaves out the hyperfine field of that order, which would split it.", "The remaining notes are on the crystal's structure and ground state.", "r²SCAN can choose the wrong magnetic order, or give one to a crystal that really has none."], "caution": "Some of these results are doubtful; see the notes after them.", "values": {"sites": {"Sr": {"Vzz_1e21_V_per_m2": 14.8, "asymmetry": 0.0, "isotope": "87Sr", "quadrupole_coupling_size_MHz": 109, "highest_NQR_line_MHz": 18.2}, "Ca": {"Vzz_1e21_V_per_m2": -3.37, "asymmetry": 0.59, "isotope": "43Ca", "quadrupole_coupling_size_MHz": 3.32, "highest_NQR_line_MHz": 0.686}, "Co": {"Vzz_1e21_V_per_m2": -3.55, "asymmetry": 0.81, "Vzz_axis": "towards a neighbouring N", "isotope": "59Co", "quadrupole_coupling_size_MHz": 36.1, "highest_NQR_line_MHz": 7.18}, "N": {"Vzz_1e21_V_per_m2": 2.02, "asymmetry": 0.52, "isotope": "14N", "quadrupole_coupling_size_MHz": 0.997, "highest_NQR_line_MHz": 0.876}}}, "structure": {"origin_choice": 2, "cell": {"a": 8.17, "c": 12.077}, "sites": [["Sr", "4c", 0.25, 0.25, 0.1539], ["Ca", "16g", 0.0804, 0.6314, 0.0946], ["Co", "8f", 0.0919, 0.9081, 0.25], ["N", "16g", 0.0582, 0.6334, 0.8938]], "relaxed_in": "r²SCAN", "starting_structure": "a guess, made by putting other elements into another crystal's structure, and relaxing or resizing it with learned potentials"}, "ground_state": {"method": "r²SCAN", "program": "dft", "energy_above_hull_meV_per_atom": 0, "magnetic_order": "antiferromagnetic"}, "notes_on_the_results": {"notes": ["By Löwdin's projections, Co's d orbitals hold 7.61 electrons, and dxy + dx²−y² − (dxz + dyz)/2 − dz² is +0.92, with z along the axis of Vzz. These counts move charge from anions to cations, so they compare only between sites with like neighbours, and to about 0.03 electron. A positive imbalance makes Vzz more positive, but uneven p orbitals, which aren't counted, often outweigh it.", "Where the asymmetry is near 1, Vzz's sign and axis say little.", "The remaining notes are on the crystal's structure and ground state.", "Without a U, the gap in r²SCAN of a compound with moments on an open d shell can be several times too narrow."]}, "run_times": {"this_property": ["r²SCAN single point with electric field gradients (44 atoms, 75 k-points, spin-polarised): 3.3 min on 16 vCPUs (Intel Xeon).", "r²SCAN single point (44 atoms, 75 k-points, spin-polarised): 99 s on 16 vCPUs (AMD EPYC).", "Together these used 79 vCPU-minutes."]}}